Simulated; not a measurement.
{"formula": "As2Se2S", "space_group": "P-1", "property": "band gap", "method": {"name": "HSE06, without phonons or spin–orbit coupling, but for the values that name the coupling", "program": "dft", "known_error": "In our tests on 150 semiconductors to which it gave 1 to 4 eV, HSE06 missed the measured gap by 0.3 eV on average, and was up to about 1 eV too narrow in ionic ones."}, "notes": ["Coordinates of k are in the reciprocal axes of the conventional cell."], "caution": "The crystal's structure or ground state is in some doubt; see the notes after the results.", "values": {"band_gap_eV": 1.14, "gap_type": "indirect", "valence_top_at": "Γ", "conduction_bottom_at": "zone-boundary point k = (0, 0, 0.5)", "least_direct_gap_eV": 1.18, "least_direct_gap_at": "zone-boundary point k = (0, 0, 0.5)", "band_gap_with_spin_orbit_eV": 1.1}, "measured": ["Measured on As40S20Se40 (amorphous): optical gap 1.94 eV.", "Measured on As2SSe2 (amorphous): optical gap 1.62 eV (298 K, glass; edge at 15% transmission, 0.178 cm thick (absorption about 8 cm-1), optical transmission)."], "structure": {"cell": {"a": 3.452, "b": 9.331, "c": 9.917, "alpha": 58, "beta": 80.83, "gamma": 79.01}, "sites": [["As", "2i", -0.2167, 0.1758, 0.3091], ["As", "2i", -0.0229, 0.7608, 0.3604], ["Se", "2i", 0.01, 1.0506, 0.1486], ["Se", "2i", 0.2318, 0.3859, 0.1756], ["S", "2i", 0.4417, 0.3398, 0.7259]], "relaxed_in": "r²SCAN+rVV10", "starting_structure": "a calculated one from the Alexandria database"}, "ground_state": {"method": "r²SCAN+rVV10", "program": "dft", "energy_above_hull_meV_per_atom": 97, "band_gap_eV": 0.71, "magnetic_order": "none"}, "notes_on_the_results": {"notes": ["The gap with spin–orbit coupling is HSE06's, less the 0.04 eV that the coupling takes from the gap in r²SCAN on this structure.", "The remaining notes are on the crystal's structure and ground state.", "The crystal's relaxation moved far from the starting structure.", "Another structure of this formula, one from our own calculations in space group P1, whose strongest bonds, judged by their lengths, form layers, lies 96 meV per atom below the crystal."]}, "run_times": {"this_property": ["HSE06 single point with band energies (10 atoms, 72 k-points, bands at 6 k-points): 24 s on 32 vCPUs (AMD EPYC).", "r²SCAN single point (10 atoms, 48 k-points): 12 s on 4 vCPUs (AMD EPYC).", "r²SCAN single point (10 atoms, 168 k-points): 11 s on 16 vCPUs (AMD EPYC).", "r²SCAN single point with band energies, 2 runs (10 atoms, 108 k-points): 9 s (bands at 35 k-points) and 17 s (bands at 269 k-points) on 16 vCPUs (AMD EPYC).", "r²SCAN+SOC single point with band energies (10 atoms, 72 k-points, with a search for the band edges over many further k-points): 24 s on 16 vCPUs (AMD EPYC).", "Together these used 30 vCPU-minutes.", "Of these, the runs added for a study of the band edges with spin–orbit coupling (methods run: r²SCAN, r²SCAN+SOC) used 17 vCPU-minutes.", "A calculation may also rest on runs that weren't added for it."]}}